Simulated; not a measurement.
{"formula": "KCoCrSe3", "space_group": "P2_1/m", "property": "refractive index and optical absorption", "method": {"name": "r²SCAN by independent particles, moved to HSE06's gap, without excitons, local fields, phonons or spin–orbit coupling", "program": "dft", "known_error": "We have no test on magnets, and in our tests on 54 other crystals with direct gaps over 1.2 eV, it missed the refractive index measured below the gap by 3% on average."}, "notes": ["HSE06 can open a false gap in a magnetic chalcogenide, pnictide or intermetallic compound of V, Cr, Fe, Co or Ni that is really a metal, or make a real gap far too wide: in one of our tests three times the measured one.", "The onsets share the error of HSE06's gap. In our tests on 44 magnetic insulators of 3d metals, HSE06 missed the measured gap, mostly an edge of absorption, by 0.7 eV on average, and was usually too wide.", "The remaining notes are on the crystal's structure and ground state.", "r²SCAN's large moments can open a gap in a chalcogenide or pnictide of Fe, Co or Ni that is really a metal, as FeSe is, though a real gap may also be over twice as wide.", "r²SCAN can choose the wrong magnetic order, or give one to a crystal that really has none."], "caution": "Some of these results are doubtful; see the notes after them.", "structure": {"cell": {"a": 8.58, "b": 3.831, "c": 9.462, "beta": 111.3}, "sites": [["K", "2e", 0.2173, 0.25, 0.2418], ["Co", "2e", 0.0781, 0.25, 0.6038], ["Cr", "2e", 0.6694, 0.25, 0.1414], ["Se", "2e", 0.1299, 0.25, 0.8655], ["Se", "2e", 0.5285, 0.25, 0.858], ["Se", "2e", 0.7803, 0.25, 0.449]], "relaxed_in": "r²SCAN", "starting_structure": "a calculated one from the Alexandria database"}, "values": {"refractive_index_at_long_wavelengths": 2.59, "electronic_permittivity": 6.74, "refractive_index_at_589_nm": 3.29, "refractive_index_at_589_nm_by_polarisation": {"at 29° from a": 2.53, "at 50° from c": 3.53, "along b": 3.82}, "birefringence_at_long_wavelengths": 0.413, "birefringence_at_589_nm": 1.29, "abbe_number": null, "onset_of_direct_absorption_at_1_per_μm_eV": 2.04, "onset_above_band_gap_eV": 0.41, "onset_of_direct_absorption_at_10_per_μm_eV": 2.23, "direct_absorption_at_589_nm_per_μm": 6.6, "efficiency_of_an_ideal_solar_cell_0.5_μm_thick_by_direct_absorption_percent": 18.5}, "ground_state": {"method": "r²SCAN", "program": "dft", "energy_above_hull_meV_per_atom": 4, "magnetic_order": "antiferromagnetic"}, "notes_on_the_results": {"notes": ["Every transition is moved up by 1.03 eV, which makes the least direct gap 1.76 eV, as in HSE06. The band gap in HSE06 is 1.63 eV, and without phonons nothing is absorbed between the two.", "The transition across r²SCAN's least direct gap is forbidden or nearly so: its Kane energy 2|p|²/m is under 0.01 eV. The first transition at that point whose mean Kane energy is 1 eV or more lies 1.99 eV higher.", "Some polarisation reaches 1 per μm at 2.02 eV, and at 2.38 eV all of them do, a spread of 0.35 eV. The first polarisation lies along b and the last at 26° from a, 90° apart.", "Up to 9 eV, the mean ε₂, smoothed by 0.1 eV, has 5 peaks, of which the lowest in energy and the most prominent are 3.6 at 2.3 eV, 6.6 at 3.1 eV, 6.0 at 5.0 eV and 5.1 at 6.8 eV.", "Light of 589 nm lies above the direct gap, so the index there is the real part of a complex one, which we haven't tested and which can change fast with the wavelength. The mean index doesn't rise from 656 nm to 486, where it is 2.98 and 2.97, so it has no Abbe number.", "The mean indices, the absorption, its onsets and the efficiency are from n and k averaged over the three principal polarisations, whose permittivities are the eigenvalues of the complex tensor. The electronic permittivity is the mean of those eigenvalues in the static limit, and so needn't be the mean index squared. At 589 nm the three polarisations have indices of 2.53, 3.53 and 3.82, and coefficients 4πk/λ of 0.38, 5.1 and 14 per μm. The onsets that are given for single polarisations are for linear ones, which needn't be these. Where the polarisations differ much, a real film or powder can be far from their mean, depending on its grains' size and orientation.", "Sunlight (AM1.5G) offers 24.6 mA/cm² above the band gap of 1.63 eV, of which a film 500 nm thick on a mirror, with no reflection at its front, absorbs 15.2 by direct transitions. With only the radiative loss of a perfect absorber with that gap, a film's efficiency would be 18.5%. That is as uncertain as the absorption near the edge.", "The shift exceeds the gap that it corrects, so the strength of the absorption near the edge is uncertain. Where that absorption is strong, the index is uncertain too, even at long wavelengths. In a magnet one shift for all transitions is crude, and those within an ion's own shell, which colour many such crystals, are missing."]}, "run_times": {"this_property": ["HSE06 single point with band energies (24 atoms, 18 k-points, bands at 8 k-points, spin-polarised): 1.9 min on 32 vCPUs (Intel Xeon).", "r²SCAN single point with independent-particle optics (24 atoms, 168 k-points, 84-point k-mesh for the optics, 322 bands, k·p interpolation between the k-points, spin-polarised): 3.2 min on 16 vCPUs (AMD EPYC).", "r²SCAN single point with independent-particle optics (24 atoms, 168 k-points, 1 k-point for the optics, 76 empty bands, spin-polarised): 97 s on 16 vCPUs (AMD EPYC).", "Together these used 2.3 vCPU-hours."]}}